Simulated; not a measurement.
{"formula": "Mg2AuGaSe4", "space_group": "I-42m", "property": "surface energy and band edges", "of": {"face": "(1 0 1)", "termination": "half a plane of Au, with Se at 0.76 Å beneath it as cut"}, "method": {"name": "r²SCAN+rVV10 on a slab", "program": "dft"}, "notes": ["The cut leaves half of one plane on each side, and a face that ends in a whole plane can have very different values.", "The cut breaks 5.3 Au–Se (2.63 Å) and 5.3 Mg–Se (2.56 Å) bonds per nm², for the two new faces together.", "The slab is bare and stoichiometric. A learned potential (PET-OMat) chose its cut and starting positions, from which r²SCAN+rVV10 relaxed it, with its middle held.", "The values leave out spin–orbit coupling.", "The remaining notes are on the crystal's structure and ground state.", "The gap in r²SCAN+rVV10 is typically 20 to 30% too narrow, by our tests."], "caution": "Some of these results are doubtful; see the notes after them.", "values": {"surface_energy_J_per_m2": null, "ionisation_energy_eV": null, "electron_affinity_eV": null}, "structure": {"cell": {"a": 5.939, "c": 11.346}, "sites": [["Mg", "4d", 0, 0.5, 0.25], ["Au", "2a", 0, 0, 0], ["Ga", "2b", 0, 0, 0.5], ["Se", "8i", 0.2343, 0.2343, 0.3778]], "relaxed_in": "r²SCAN+rVV10", "starting_structure": "a calculated one from the Alexandria database", "slab": {"atoms": 64, "thickness_A": 21.0, "surface_cell": {"a": 5.94, "b": 12.81, "gamma": 90.0}}}, "ground_state": {"method": "r²SCAN+rVV10", "program": "dft", "energy_above_hull_meV_per_atom": 77, "magnetic_order": "none"}, "notes_on_the_results": {"notes": ["More than 3.5 Å below the face, neighbouring atoms move 0.7 Å against each other as the slab relaxes, so it may no longer be a piece of this crystal. So its figures are unreliable, and none is given as a value."], "on_the_method": {"known_error": "None applies, since it gives no value."}}, "run_times": {"this_property": ["The learned potential PET-OMat, first guess at the structure, which DFT may not use (8 atoms): 7 s on 4 vCPUs (AMD EPYC).", "The learned potential PET-OMat, screening and relaxations of candidate slabs, 3 runs (at most 128 atoms): from 67 s (1 face) to 7.0 min (13 faces) on 16 vCPUs (AMD EPYC), summing to 9.5 min.", "r²SCAN+rVV10 single point, 8 runs (cell with vacuum): from 13 s (40 atoms, 9 k-points) to 55 s (64 atoms, 8 k-points) on 16 vCPUs, summing to 3.3 min.", "r²SCAN+rVV10 single point, 7 runs: from 12 s (8 atoms, 54 k-points) to 70 s (24 atoms, 16 k-points, cell with vacuum) on 4 vCPUs (Intel Xeon), summing to 4.3 min.", "r²SCAN+rVV10 relaxation in a fixed cell, 8 runs (cell with vacuum): from 16 s (24 atoms, 9 k-points, 5 steps) to 3.2 min (64 atoms, 6 k-points, 11 steps) on 16 vCPUs (AMD EPYC), summing to 8.5 min.", "r²SCAN+rVV10 single point with band energies, 4 runs (cell with vacuum): from 44 s (40 atoms, 9 k-points, bands at 13 k-points) to 2.5 min (64 atoms, 6 k-points, bands at 17 k-points) on 16 vCPUs, summing to 5.6 min.", "r²SCAN+rVV10 single point with band energies, 2 runs (8 atoms, bands at 1 k-point): 11 s (75 k-points) and 11 s (32 k-points) on 4 vCPUs (Intel Xeon).", "HSE06 single point with band energies (8 atoms, 75 k-points, bands at 2 k-points): 14 s on 16 vCPUs (AMD EPYC).", "HSE06 single point (24 atoms, 9 k-points, cell with vacuum): 36 s on 16 vCPUs (AMD EPYC).", "Together these used 7.7 vCPU-hours.", "These runs were for 4 cuts of its faces together."]}}